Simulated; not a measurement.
{"material": "amorphous Ge₃₃Se₅₄Te₁₃", "family": "selector and phase-change alloys", "design": {"base": "Se", "second": "Ge", "second_percent": 33, "third": "Te", "third_percent": 13, "fourth": null, "fourth_percent": 0}, "nominal_atomic_percent": {"Ge": 33.0, "Se": 54.0, "Te": 13.0}, "method": "One cell of this glass, which learned potentials quenched from the melt and DFT then relaxed. One cell's values scatter about the glass's. The melts were cooled under a load, which was chosen to bring six trial glasses near their measured densities. So fast a quench leaves more disorder than a real glass has, and the composition may really crystallise or unmix. VASP then calculated the cells in r²SCAN+rVV10 at one k-point, without spin. A cell counts as relaxed if no force is over 0.15 eV/Å. A learned potential proposes how the ions follow a strain or a field, and directions in which it slides are pinned. That can leave one cell's modulus a fifth too high. The moduli are Voigt's averages, an upper bound. Neighbours are counted within 0.4 Å of the sum of their covalent radii but not across four-membered rings, and their means are over the atoms. The mean bond length averages each kind of bond's median. The formation energy is from the elements' crystals and molecules, whose runs had their own cutoff and k-meshes, with no correction. The electrons' responses are plain r²SCAN's. The spectrum is of independent electrons on a finer mesh, with the empty bands raised by HSE06's shift. Tauc's line is fitted where α is 100,000 to 400,000 per cm. The index is at 1550 nm, from that spectrum alone. The index leaves out the defects' absorption, below the Tauc gap or under 0.25 eV in r²SCAN. A nearly gapless cell's index can be a fifth from the others'.", "check_against_measurements": {"summary": "Against measurements on chalcogenide films and glasses, this method's mean error, and its root-mean-square error in a change, were: density 3% low and 4% (32 cases, and 1 with no value); Young's modulus 14% low and 20% (32 cases); index 7% high and 11% (18 cases); dielectric constant κ 4% high and 24% (8 cases, and 2 with no value); Tauc gap 22% low and 29% (27 cases). Over amorphous materials of all sorts, they were 1% high and 2% for 50 bond lengths, and 1% high and 13% for 53 coordination numbers. Between like materials the Tauc gap did no better than predicting no change. There were too few cases to judge dielectric constant κ. No formation energy or thermal conductivity was compared.", "properties": {"density": {"bar": "met", "least_change_taken_as_resolved": "10%"}, "Young's modulus": {"bar": "missed, with an error in a change of 20%, against a bar of 13% and 44% for predicting no change", "least_change_taken_as_resolved": "22%"}, "refractive index": {"bar": "missed, with an error in a change of 11%, against a bar of 3.5% and 22% for predicting no change", "least_change_taken_as_resolved": "13%"}, "mean bond length": {"bar": "missed, with an error in a change of 2.7% among films, against a bar of 2% and 22% for predicting no change", "least_change_taken_as_resolved": "4%"}, "mean coordination number": {"bar": "missed, with an error in a change of 13% (15% among films), against a bar of 10% and 69% for predicting no change", "least_change_taken_as_resolved": "17%"}}, "failed": {"Tauc gap, between like materials": "an error in a change of 29%, against a bar of 9% and 24% for predicting no change"}}, "atoms_in_the_cell": {"Ge": 33, "Se": 54, "Te": 13}, "density_g_per_cm3": 4.459, "youngs_modulus_gpa": 17.56, "mean_coordination": 2.64, "mean_bond_length_angstrom": 2.43, "formation_energy_ev_per_atom": -0.153, "static_dielectric_constant": 11.103, "refractive_index": 2.752, "tauc_gap_ev": 1.336, "bulk_modulus_gpa": 13.863, "shear_modulus_gpa": 6.812, "electronic_dielectric_constant": 7.266, "hse06_gap_between_levels_at_gamma_ev": 1.338, "failures": [], "structure_from_the_learned_potential": {"cubic_cell_side_angstrom": 14.536, "positions_angstrom": {"Ge": [[1.871, 0.369, 0.898], [2.244, 13.715, 12.083], [7.236, 13.758, 11.908], [9.852, 11.124, 11.163], [14.534, 5.117, 13.533], [0.773, 7.677, 0.622], [9.926, 6.424, 1.108], [6.421, 9.334, 7.146], [7.537, 12.267, 3.39], [5.656, 13.646, 0.884], [8.38, 5.126, 7.589], [9.722, 0.597, 2.826], [3.295, 2.748, 8.388], [11.949, 4.541, 6.849], [13.613, 13.811, 13.346], [12.019, 10.072, 8.437], [7.003, 2.258, 10.856], [9.139, 8.166, 9.254], [2.117, 5.79, 10.669], [10.461, 2.643, 9.244], [4.653, 7.346, 0.809], [10.528, 4.965, 12.11], [4.118, 10.999, 6.144], [13.157, 11.094, 4.648], [1.536, 12.551, 6.811], [0.93, 5.421, 7.35], [13.162, 0.091, 2.3], [4.386, 2.455, 2.655], [4.692, 6.396, 7.667], [11.856, 3.466, 1.224], [8.361, 8.846, 2.029], [13.298, 11.639, 11.272], [4.195, 14.091, 8.811]], "Se": [[1.099, 5.353, 1.089], [3.834, 1.528, 10.347], [6.03, 4.119, 2.134], [14.149, 7.393, 13.036], [5.995, 11.634, 7.511], [9.76, 2.564, 11.515], [3.154, 13.181, 14.46], [6.691, 1.146, 13.107], [12.181, 9.43, 6.236], [11.968, 4.477, 9.211], [2.181, 10.289, 7.313], [5.46, 11.681, 2.519], [11.949, 5.647, 2.074], [1.312, 3.94, 11.9], [1.012, 3.069, 7.809], [8.563, 13.464, 1.578], [5.039, 0.279, 2.999], [8.912, 5.066, 14.004], [14.156, 10.622, 9.363], [8.259, 6.024, 9.784], [9.763, 2.356, 1.185], [1.697, 14.015, 8.652], [7.423, 0.038, 9.725], [8.319, 1.399, 4.517], [11.461, 7.992, 9.475], [5.177, 9.126, 5.098], [10.487, 11.846, 8.983], [11.547, 13.997, 3.91], [13.888, 12.95, 6.121], [0.819, 13.921, 2.819], [13.569, 2.442, 2.437], [12.547, 3.674, 13.416], [4.122, 4.819, 9.449], [9.293, 12.835, 12.691], [3.222, 3.112, 4.645], [3.205, 12.872, 5.097], [11.717, 10.327, 12.427], [0.501, 11.85, 12.955], [2.842, 8.895, 0.703], [12.066, 13.501, 0.521], [13.66, 5.915, 5.922], [8.705, 8.843, 6.992], [5.272, 8.294, 8.942], [8.126, 9.505, 10.93], [8.397, 6.65, 2.914], [6.401, 5.513, 6.286], [8.47, 2.808, 7.891], [10.301, 8.709, 0.615], [0.496, 6.755, 9.301], [10.086, 5.843, 6.11], [2.853, 2.527, 0.85], [8.818, 10.315, 3.848], [12.701, 13.937, 11.182], [0.399, 1.153, 13.713]], "Te": [[3.749, 11.951, 10.607], [13.717, 9.16, 1.972], [12.205, 2.183, 5.828], [4.729, 5.63, 13.378], [6.621, 8.923, 0.142], [5.765, 11.674, 12.449], [4.603, 1.751, 6.37], [2.726, 6.782, 6.052], [7.853, 13.686, 5.623], [4.525, 5.976, 3.001], [11.643, 0.655, 8.045], [3.481, 7.562, 11.888], [0.848, 9.585, 4.145]]}}, "structure_relaxed_by_dft": {"cubic_cell_side_angstrom": 14.579, "positions_angstrom": {"Ge": [[1.856, 0.304, 0.847], [2.217, 13.812, 12.007], [7.284, 13.712, 11.969], [9.822, 11.037, 11.22], [0.04, 5.147, 13.662], [0.697, 7.606, 0.943], [9.894, 6.379, 1.09], [6.476, 9.35, 7.204], [7.466, 12.299, 3.306], [5.589, 13.681, 0.792], [8.508, 4.989, 7.579], [9.757, 0.535, 2.755], [3.35, 2.833, 8.413], [12.075, 4.598, 6.868], [13.62, 13.743, 13.364], [11.795, 10.361, 8.217], [7.137, 2.199, 10.85], [9.218, 8.1, 9.185], [2.181, 5.91, 10.765], [10.676, 2.65, 9.314], [4.548, 7.365, 0.982], [10.62, 4.974, 12.158], [4.188, 11.089, 6.282], [13.437, 11.348, 4.558], [1.623, 12.73, 6.86], [0.979, 5.578, 7.413], [13.23, 0.03, 2.327], [4.327, 2.465, 2.582], [4.792, 6.379, 7.685], [11.876, 3.385, 1.167], [8.319, 8.85, 1.977], [13.239, 11.67, 11.131], [4.257, 14.18, 8.793]], "Se": [[1.096, 5.256, 1.207], [4.029, 1.601, 10.329], [5.941, 4.139, 1.98], [14.145, 7.443, 13.369], [6.106, 11.656, 7.626], [9.927, 2.565, 11.58], [3.095, 13.144, 14.375], [6.731, 1.098, 13.112], [11.55, 10.457, 5.907], [12.028, 4.619, 9.237], [2.222, 10.465, 7.476], [5.373, 11.731, 2.443], [11.864, 5.529, 2.123], [1.334, 4.032, 11.955], [1.054, 3.223, 7.898], [8.562, 13.449, 1.523], [4.912, 0.259, 2.915], [8.938, 5.022, 13.996], [13.984, 10.914, 9.052], [8.406, 5.94, 9.758], [9.875, 2.142, 0.973], [1.752, 14.201, 8.699], [7.575, 14.546, 9.791], [8.276, 1.415, 4.347], [11.565, 8.149, 9.125], [5.191, 9.217, 5.17], [10.256, 11.989, 9.097], [11.564, 13.982, 3.907], [14.097, 13.234, 6.04], [0.885, 13.996, 2.863], [13.589, 2.385, 2.414], [12.649, 3.675, 13.437], [4.164, 4.88, 9.538], [9.219, 12.611, 12.878], [3.277, 3.261, 4.628], [3.349, 12.982, 5.203], [11.793, 10.213, 12.298], [0.495, 11.858, 12.722], [2.711, 8.895, 0.958], [12.238, 13.292, 0.609], [13.731, 6.096, 6.016], [8.705, 8.74, 6.939], [5.396, 8.249, 9.001], [8.204, 9.315, 10.959], [8.357, 6.656, 2.891], [6.481, 5.368, 6.35], [8.712, 2.663, 7.907], [10.28, 8.673, 0.581], [0.596, 6.924, 9.386], [10.139, 5.738, 6.035], [2.839, 2.468, 0.733], [8.738, 10.338, 3.788], [12.476, 13.926, 11.299], [0.295, 1.084, 13.77]], "Te": [[3.738, 12.045, 10.589], [13.634, 8.694, 2.591], [12.189, 2.19, 5.895], [4.654, 5.604, 13.634], [6.489, 8.928, 0.168], [5.771, 11.64, 12.39], [4.598, 1.827, 6.367], [2.782, 6.97, 6.121], [7.817, 13.768, 5.501], [4.543, 5.943, 3.16], [12.215, 0.816, 8.267], [3.571, 7.605, 12.056], [0.803, 9.42, 4.643]]}}, "run_times": ["melt and quench on a learned NEP in LAMMPS, and an anneal on PET-MAD-S 1.6, 6 runs (100 atoms): 756 to 1,386 s each on 4 vCPUs (AMD EPYC, Intel Xeon).", "r²SCAN+rVV10 relaxation in VASP, 6 runs (100 atoms): 608 to 5,313 s each on 16 vCPUs (AMD EPYC).", "r²SCAN response to a field in VASP, 4 runs (100 atoms): 1,232 to 4,756 s each on 16 vCPUs (AMD EPYC, Intel Xeon).", "r²SCAN+rVV10 force constants in VASP, 4 runs (100 atoms): 515 to 1,152 s each on 16 vCPUs (AMD EPYC).", "r²SCAN+rVV10 elastic constants in VASP, 6 runs (100 atoms): 994 to 1,449 s each on 16 vCPUs (AMD EPYC).", "HSE06 levels in VASP, 4 runs (100 atoms): 133 to 224 s each on 16 vCPUs (AMD EPYC, Intel Xeon).", "r²SCAN optical spectrum in VASP, 4 runs (100 atoms): 444 to 612 s each on 16 vCPUs (AMD EPYC)."]}